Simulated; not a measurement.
{"formula": "KHF2", "space_group": "I4/mcm", "property": "the cohesive energy, and the share of it that comes from correlation", "method": {"name": "AFQMC on cohesion, starting from the crystal as relaxed in r²SCAN", "program": "Our DFT code; VASP 6.6.1", "as_run": ["Our DFT code calculated the energy by auxiliary-field quantum Monte Carlo (AFQMC) for the structure that r²SCAN relaxed, in a supercell of 8 atoms at one k-point, with a basis made from PBEsol's orbitals. VASP carried it to the infinite crystal by the random-phase approximation (RPA) on Hartree–Fock orbitals."], "by_quantity": ["cohesive energy: AFQMC"], "in_general": "Auxiliary-field quantum Monte Carlo (AFQMC), without a constraint, in a supercell of up to 168 electrons, carried to the infinite crystal by Hartree–Fock and the random-phase approximation (RPA). It leaves out vibrations and spin–orbit coupling. Our DFT code does the random walk, with harder atomic datasets than a ground state's, at their own cutoff. VASP gives Hartree–Fock and the RPA. Our own scripts choose the supercells, extrapolate in the basis and the k-mesh, and add the parts.", "caveats": ["The error is judged from tests against measurements, the walk's noise and the supercell's shape."]}, "notes": ["Our DFT code calculated the energy by auxiliary-field quantum Monte Carlo (AFQMC) for the structure that r²SCAN relaxed, in a supercell of 8 atoms at one k-point, with a basis made from PBEsol's orbitals. VASP carried it to the infinite crystal by the random-phase approximation (RPA) on Hartree–Fock orbitals.", "The error is judged from tests against measurements, the walk's noise and the supercell's shape. Much of it cancels between two forms of one formula, whose corrections have differed by about 0.02 eV per atom in our runs. The walk had 143 orbitals, and was carried to a complete basis by walking with more for each electron in the same cell. The last part of that way is by a rule that we fitted on smaller crystals and free atoms. It adds 0.42 eV per atom to the crystal's energy, which the free atoms' calculated part largely cancels."], "caution": "Some of these results are doubtful; see the notes after them.", "values": {"cohesive_energy_by_AFQMC_in_eV_per_atom": 3.66, "correction_by_AFQMC_to_the_cohesive_energy_in_eV_per_atom": 0, "share_of_the_cohesive_energy_that_comes_from_correlation_in_%": 30}, "structure": {"cell": {"a": 5.613, "c": 6.732}, "sites": [["K", "4a", 0, 0, 0.25], ["H", "4d", 0, 0.5, 0], ["F", "8h", 0.1434, 0.6434, 0]], "relaxed_in": "r²SCAN", "starting_structure": "a measured one from the Crystallography Open Database"}, "notes_on_the_results": {"notes": ["Cohesive energy by AFQMC: 3.66 ± 0.08 eV per atom, from free atoms that are calculated in the same way, without zero-point motion.", "r²SCAN itself gives 3.66 eV per atom, so the correction by AFQMC is 0.00 ± 0.08.", "That correction is no more than its error, so it doesn't settle whether the two methods disagree.", "On the same structure, Hartree–Fock gives 2.55 eV per atom, and with the RPA's correlation on its orbitals it gives 3.44. The walk adds 0.22 to that, since the RPA overstates the free atoms' correlation more than the crystal's. So correlation gives 30 ± 1% of the cohesive energy."], "on_the_method": {"uncertainty_of_the_calculation": {"cohesive energy": "0.08 eV per atom"}}}, "run_times": {"this_calculation": ["Our DFT code, PBEsol ground state (8 atoms, 36 k-points): 5 s on 4 vCPUs (Intel Xeon).", "Our DFT code, free-projection AFQMC energy with its PBEsol orbitals (8 atoms, 1 k-point, 44 correlated electrons, 143 orbitals, statistical error of 0.7 meV per atom): 4.4 min on 16 vCPUs (Intel Xeon).", "Our DFT code, free-projection AFQMC energy with its PBEsol orbitals (8 atoms, 1 k-point, 44 correlated electrons, 264 orbitals, statistical error of 0.6 meV per atom): 7.2 min on 32 vCPUs (AMD EPYC)."]}}